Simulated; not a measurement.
{"formula": "Rb5AsSe4Cl2", "space_group": "Amm2", "property": "Bader charges", "method": {"name": "r²SCAN+rVV10, with Bader's analysis of the density", "program": "our DFT code", "known_error": "In our tests on over 100 crystals, our DFT code's and VASP's mean charges of an element differed by 0.01 e in the median, and by about 0.3 e at most, in perchlorates, where our DFT code's match a calculation with all the electrons."}, "notes": ["Sites are numbered by element in the order of the structure's list, and are given only where an element's atoms differ by 0.05 e or more.", "A Bader charge is not an oxidation state: in a salt it's usually smaller, and in an alloy it also counts how the atoms share the space.", "Our own script averages the atoms' charges, and gives any maximum of the density on a bond between two like atoms of a non-metal or metalloid to those atoms.", "The remaining notes are on the crystal's structure and ground state.", "The gap in r²SCAN+rVV10 is typically 20 to 30% too narrow, by our tests."], "values": {"mean_charges_e": {"Rb": 0.83, "As": 0.71, "Se": -0.78, "Cl": -0.86}, "charges_of_unlike_sites_e": {"Se1": -0.81, "Se2": -0.75}, "mean_basin_volumes_Å3": {"Rb": 29.2, "As": 17.7, "Se": 42.0, "Cl": 38.5}}, "structure": {"cell": {"a": 10.095, "b": 10.965, "c": 7.956}, "sites": [["Rb", "2a", 0, 0, 0], ["Rb", "8f", 0.2514, 0.1924, 0.497], ["As", "2b", 0.5, 0, 0.0269], ["Se", "4c", 0.3117, 0, 0.857], ["Se", "4e", 0.5, 0.1699, 0.199], ["Cl", "4d", 0, 0.2401, 0.2465]], "relaxed_in": "r²SCAN+rVV10", "starting_structure": "a calculated one from the Alexandria database"}, "ground_state": {"method": "r²SCAN+rVV10", "program": "our DFT code", "energy_above_hull_meV_per_atom": 71, "magnetic_order": "none"}, "notes_on_the_results": {"notes": ["The basins leave out 7% of the cell, where the density is under 0.001 electrons per bohr³."]}, "run_times": {"this_property": ["Our DFT code, r²SCAN+rVV10 single point with Bader charges (12 atoms, 96 k-points): 46 s on 4 vCPUs (Intel Xeon)."]}}